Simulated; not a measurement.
{"material": "Fm-3m Co(100) on P4₁2₁2 Ti₅Si₄(001)", "family": "joints between two conductors", "design": {"substrate": "Ti5Si4", "film": "Co Fm-3m", "fit": 1}, "method": "One abrupt interface between two stoichiometric slabs in vacuum, at 0 K, with the film strained to the substrate. Indices are on the axes of each space group's standard setting. Each crystal was relaxed beforehand in r²SCAN+rVV10 in VASP. The learned potential PET-MAD ranked its faces and endings, and with D3 chose the arrangement, and but for magnetic metals and some other magnets set the film's thinning and inner displacements and each slab's far face, which DFT holds as they are. r²SCAN+rVV10 in our DFT code (PAW, 480 eV, dipole correction) relaxed up to 6 Å on each side of the interface, and the same atoms of each slab alone, for up to three pairs of endings. The values are those of the pair with the highest work of separation less the cost of its two cuts, which is the potential's less what the bare slabs gain in DFT.", "check_against_measurements": {"summary": "The works were compared with published values for 30 pairs. The 6 pairs of solid elements, whose values rest on estimated surface energies, were 0.27 J/m² off (root mean square), but the 24 of a metal on a carbide, nitride or boride, mostly measured as liquid drops and then raised by 28% (the median by which the solid metals' calculated surface energies exceed their liquids' measured surface tensions), were 1.3 J/m² too high on average, and their differences hardly beat predicting none (1.15 against 1.26 J/m²). The work functions of 41 faces, nearly all of elements, were 0.31 eV off, and 0.11 eV too low on average. Works between other compounds, and the distance, are unchecked. About a fifth of the library was added after this comparison: most of its magnets, ordered alloys and semimetals, every crystal of over 24 atoms, and those with Pr, Nd or a noble gas.", "properties": {"work of separation": {"bar": "missed, with an error in a change of 1.18 J/m², against a bar of 0.45 and 1.44 for predicting no change", "least_change_taken_as_resolved": "1.45 J/m²"}, "contact potential": {"bar": "missed, with an error in a change of 0.41 eV, against a bar of 0.30 and 0.82 for predicting no change", "least_change_taken_as_resolved": "0.45 eV"}}}, "warnings": ["Only those faces of Ti₅Si₄ that have small cells were tried, so it may have one of lower energy.", "Nothing tests how far the two crystals would react in time, or whether this interface could be grown. Other faces, endings or oxygen contents can give very different values."], "substrate": {"formula": "Ti5Si4", "space_group": "P4_12_12", "lattice_lengths_A": [6.679, 6.679, 12.144], "face": "(001)", "cells_in_the_ending": 1, "outer_planes_before_relaxing": "Ti, Si₂ at 0.5 Å, Ti₂ at 1.1 Å, Si₂ at 1.8 Å", "on_the_relaxed_bare_face": "each element's outermost atom lies at a depth of 0.0 Å for Si and 0.1 Å for Ti", "bare_work_function_eV": 4.41}, "film": {"formula": "Co", "space_group": "Fm-3m", "lattice_lengths_A": [3.502, 3.502, 3.502], "face": "(100)", "cells_in_the_ending": 1, "outer_planes_before_relaxing": "Co, Co at 1.8 Å", "note": "The lattice lengths are the unstrained crystal's, and the bare levels the strained film's.", "bare_work_function_eV": 4.68}, "fit": "8 cells of Co(100) on 1 of Ti₅Si₄(001), with [010] along [100], in 44.6 Å² and 92 atoms; the film is strained by −4.7% and −4.7% in the plane and +5.1% along its normal", "values": {"work_of_separation_J_per_m2": 3.8, "shortest_distance_across_A": 2.26, "contact_potential_eV": 0.27}, "standard_errors": {"work_of_separation_J_per_m2": 0.02, "contact_potential_eV": 0.4, "shortest_distance_across_A": 0.02}, "definitions": {"work_of_separation_J_per_m2": "The energy to part the interface into two relaxed slabs, with the film still strained.", "shortest_distance_across_A": "The shortest distance between an atom of the substrate and one of the film.", "contact_potential_eV": "The film's work function less the substrate's, on the bare faces that join.", "standard_errors": "Rough allowances for tied endings, a field in a slab, charge in r²SCAN's bands or a semimetal's gap on the k-mesh. They aren't statistical, and leave out the method's own error."}, "search": ["the learned potential PET-MAD, with D3's dispersion, relaxed 30 placings of 3 pairs of endings, and has a work of separation of 4.93 J/m² for this one", "Ti₅Si₄ ends, before relaxing and in one cell of its face, in Ti, Si₂ at 0.5 Å, Ti₂ at 1.1 Å, Si₂ at 1.8 Å", "the potential has no spin, and was given Ni in place of Co", "in the search, ferromagnetic Co kept its bulk's structure throughout"], "other_endings": ["in the same DFT with Ti₅Si₄ ending in Ti, Ti at 0.4 Å, Si₂ at 0.9 Å, Ti₂ at 1.5 Å, which ranks 0.05 J/m² behind: contact potential +1.08 eV and work of separation 3.75 J/m², with a bare work function of 3.60 eV for Ti₅Si₄ and Co–Ti nearest across (its joined cell's furthest atom, of Si, moved 0.41 Å)", "in the same DFT with Ti₅Si₄ ending in Si, Ti at 0.4 Å, Ti at 0.8 Å, Ti at 1.2 Å (the cut goes through a plane of Si₂, and leaves it partly filled, with Si), which ranks 0.14 J/m² behind: contact potential +0.65 eV and work of separation 3.80 J/m², with a bare work function of 4.03 eV for Ti₅Si₄ and Co–Si nearest across (its joined cell's furthest atom, of Co, moved 0.79 Å)", "another pair of endings ties with the first, in this ranking or in the potential's alone, so its values could have come first"], "bonding": "shortest distance across 2.26 Å (Co–Si, the film's atom first); contacts within 1.17 times their covalent radii and 0.7 Å of both atoms' shortest: Co–Si 17.9 per nm² at 2.26–2.56 Å, Co–Ti 26.9 per nm² at 2.44–2.90 Å", "structure": {"cell_A": [[6.679, 0.0, 0.0], [0.0, 6.679, 0.0], [0.0, 0.0, 38.4]], "symbols": "Ti Ti Si Si Ti Ti Si Si Ti Ti Ti Si Si Ti Ti Si Si Ti Ti Ti Si Si Ti Ti Si Si Ti Ti Ti Si Si Ti Ti Si Si Ti Co Co Co Co Co Co Co Co Co Co Co Co Co Co Co Co Co Co Co Co Co Co Co Co Co Co Co Co Co Co Co Co Co Co Co Co Co Co Co Co Co Co Co Co Co Co Co Co Co Co Co Co Co Co Co Co", "substrate_atoms": 36, "positions_from_the_learned_potential_A": [[2.13, 4.4, 7.26], [4.28, 6.63, 7.83], [6.33, 4.86, 7.72], [2.54, 1.93, 8.04], [4.42, 3.43, 8.59], [1.06, 0.03, 8.69], [5.74, 1.37, 9.31], [3.0, 5.27, 9.44], [1.04, 3.38, 9.7], [5.54, 5.54, 10.16], [3.38, 1.02, 10.59], [5.35, 3.06, 10.94], [1.37, 5.73, 11.11], [6.65, 0.99, 11.67], [3.37, 4.32, 11.76], [1.96, 2.39, 12.26], [4.68, 6.37, 12.44], [6.66, 4.37, 12.82], [4.48, 2.2, 13.21], [2.31, 0.02, 13.62], [0.31, 2.01, 13.96], [4.29, 4.72, 14.17], [2.36, 3.32, 14.66], [5.7, 0.02, 14.73], [0.95, 5.32, 15.33], [3.63, 1.33, 15.48], [5.68, 3.29, 15.83], [1.16, 1.13, 16.21], [3.32, 5.65, 16.72], [1.46, 3.72, 16.97], [5.26, 0.85, 17.08], [0.03, 5.63, 17.87], [3.32, 2.32, 17.93], [4.82, 4.18, 18.43], [1.81, 0.49, 18.56], [0.0, 2.36, 18.43], [1.68, 5.65, 31.14], [1.68, 3.98, 29.3], [1.68, 5.65, 27.46], [1.68, 3.98, 25.62], [1.68, 5.65, 23.78], [1.68, 3.98, 21.94], [1.68, 5.65, 20.1], [5.02, 5.65, 31.14], [5.02, 3.98, 29.3], [5.02, 5.65, 27.46], [5.02, 3.98, 25.62], [5.02, 5.65, 23.78], [5.02, 3.98, 21.94], [5.02, 5.65, 20.1], [0.01, 3.98, 31.14], [0.01, 2.31, 29.3], [0.01, 3.98, 27.46], [0.01, 2.31, 25.62], [0.01, 3.98, 23.78], [0.01, 2.31, 21.94], [0.01, 3.98, 20.1], [1.68, 2.31, 31.14], [1.68, 0.64, 29.3], [1.68, 2.31, 27.46], [1.68, 0.64, 25.62], [1.68, 2.31, 23.78], [1.68, 0.64, 21.94], [1.68, 2.31, 20.1], [3.35, 3.98, 31.14], [3.35, 2.31, 29.3], [3.35, 3.98, 27.46], [3.35, 2.31, 25.62], [3.35, 3.98, 23.78], [3.35, 2.31, 21.94], [3.35, 3.98, 20.1], [5.02, 2.31, 31.14], [5.02, 0.64, 29.3], [5.02, 2.31, 27.46], [5.02, 0.64, 25.62], [5.02, 2.31, 23.78], [5.02, 0.64, 21.94], [5.02, 2.31, 20.1], [0.01, 0.64, 31.14], [0.01, 5.65, 29.3], [0.01, 0.64, 27.46], [0.01, 5.65, 25.62], [0.01, 0.64, 23.78], [0.01, 5.65, 21.94], [0.01, 0.64, 20.1], [3.35, 0.64, 31.14], [3.35, 5.65, 29.3], [3.35, 0.64, 27.46], [3.35, 5.65, 25.62], [3.35, 0.64, 23.78], [3.35, 5.65, 21.94], [3.35, 0.64, 20.1]], "relaxed_positions_A": [[2.13, 4.4, 7.26], [4.28, 6.63, 7.83], [6.33, 4.86, 7.72], [2.54, 1.93, 8.04], [4.42, 3.43, 8.59], [1.06, 0.03, 8.69], [5.74, 1.37, 9.31], [3.0, 5.27, 9.44], [1.04, 3.38, 9.7], [5.54, 5.54, 10.16], [3.38, 1.02, 10.59], [5.35, 3.06, 10.94], [1.37, 5.73, 11.11], [6.65, 0.99, 11.67], [3.37, 4.32, 11.76], [1.96, 2.39, 12.26], [4.68, 6.37, 12.44], [6.66, 4.37, 12.82], [4.48, 2.2, 13.21], [2.32, 0.02, 13.61], [0.31, 2.01, 13.95], [4.3, 4.72, 14.17], [2.36, 3.32, 14.65], [5.7, 0.02, 14.72], [0.96, 5.32, 15.31], [3.63, 1.32, 15.47], [5.69, 3.29, 15.8], [1.15, 1.15, 16.2], [3.33, 5.65, 16.74], [1.45, 3.74, 16.95], [5.26, 0.86, 17.06], [0.03, 5.64, 17.82], [3.31, 2.31, 17.87], [4.85, 4.15, 18.38], [1.84, 0.47, 18.56], [0.03, 2.35, 18.43], [1.67, 5.66, 31.21], [1.67, 3.99, 29.37], [1.67, 5.66, 27.53], [1.67, 3.99, 25.69], [1.67, 5.65, 23.86], [1.68, 3.98, 22.02], [1.68, 5.61, 20.21], [5.01, 5.66, 31.21], [5.01, 3.99, 29.37], [5.01, 5.66, 27.53], [5.01, 3.99, 25.69], [5.01, 5.65, 23.86], [4.99, 4.01, 22.01], [4.99, 5.7, 20.14], [0.0, 3.99, 31.21], [0.0, 2.32, 29.37], [0.0, 3.99, 27.53], [0.0, 2.32, 25.69], [0.0, 3.98, 23.84], [-0.01, 2.32, 21.96], [-0.01, 4.05, 20.18], [1.67, 2.32, 31.21], [1.67, 0.65, 29.37], [1.67, 2.32, 27.53], [1.67, 0.65, 25.69], [1.67, 2.32, 23.84], [1.69, 0.63, 22.03], [1.73, 2.33, 20.22], [3.34, 3.99, 31.21], [3.34, 2.32, 29.37], [3.34, 3.99, 27.53], [3.34, 2.32, 25.69], [3.35, 3.98, 23.86], [3.35, 2.32, 22.05], [3.31, 4.02, 20.14], [5.01, 2.32, 31.21], [5.01, 0.65, 29.37], [5.01, 2.32, 27.53], [5.01, 0.65, 25.69], [5.02, 2.32, 23.84], [5.02, 0.64, 22.01], [4.95, 2.32, 20.18], [0.0, 0.65, 31.21], [0.0, 5.66, 29.37], [0.0, 0.65, 27.53], [0.0, 5.66, 25.69], [0.01, 0.65, 23.84], [0.0, 5.65, 22.05], [-0.01, 0.6, 20.22], [3.34, 0.65, 31.21], [3.34, 5.66, 29.37], [3.34, 0.65, 27.53], [3.34, 5.66, 25.69], [3.34, 0.65, 23.86], [3.34, 5.65, 22.04], [3.38, 0.63, 20.21]], "largest_force_eV_per_A": 0.051}, "run_times": ["structure search with the learned potential PET-MAD and D3 (92 atoms): 164 s on 16 vCPUs (AMD EPYC).", "r²SCAN+rVV10 relaxation of a slab in our DFT code, 8 runs (36 to 92 atoms): 49 to 3,851 s each on 16 vCPUs (AMD EPYC, Intel Xeon).", "r²SCAN+rVV10 single point of a slab in our DFT code, 3 runs (92 atoms): 438 to 673 s each on 60 vCPUs (Intel Xeon).", "r²SCAN+rVV10 single point of a slab in our DFT code, 4 runs (36 to 56 atoms): 30 to 40 s each on 16 vCPUs (AMD EPYC, Intel Xeon)."]}